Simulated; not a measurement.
{"defect": "a vacancy of O", "place": "0.1 Å into the amorphous SiO₂ from interface 1, the upper (001) face of Si under SiO₂", "stack": "Hf₀.₅Zr₀.₅O₂/SiO₂ on Si(001)", "series": ["the vacancy at site 99 in a stack of HfO₂/SiO₂ on Si(001), and in stacks of the same bonding, by the high-κ layer's share of Zr"], "model": "The clean cell has 289 atoms and is 10.9 × 10.9 Å in the plane. It repeats 16 Å of Si, 6 Å of amorphous SiO₂, 10 Å of amorphous Hf₀.₅Zr₀.₅O₂ and 6 Å of amorphous SiO₂, with no vacuum. The cell is a periodic stack of 16 Å of Si(001), at its own r²SCAN lattice in the plane, and 10 Å of amorphous Hf₀.₅Zr₀.₅O₂, of about 7.5 g/cm³, with 6 Å of amorphous SiO₂ between them on each side. The channel's two faces have 24 Si–O and 4 Si–H bonds, and 2 Si–Si between their own atoms. The film has just enough oxygen to close every shell. The learned potentials NEP89 and PET-MAD melted the film and cooled it over about 160 ps, with restraints that kept the faces' chosen bonds, the layers and a small dipole, and kept it from crystallising. It was chosen from several such quenches for a clean gap and a weak field in the channel, in r²SCAN, as HfO₂/SiO₂ on Si(001), whose elements were then changed. r²SCAN made and undid 12 defects in it, to let it settle, and relaxed its atoms and its period. A real interface has many local structures, and this is only one model.", "method": "Plane-wave PAW DFT in our DFT code, with waves that fade out about a cutoff of 510 eV and end at 561, the one k-point (¼, ¼, ¼) and 0.01 eV of Gaussian smearing. The meta-GGA r²SCAN and the screened hybrid HSE06 each relaxed all the atoms, at a fixed lattice. The learned potential PET-MAD, which knows no charge, relaxed 48 starts near this site and proposed 12 forms. Rough neutral single points, and then the relaxed states' orbitals, suggested which charges could be stable with the Fermi level between about -1.6 and 2.7 eV on HSE06's scale below. No charge past ±4 was tried, nor past ±2 in a cell that differs from the clean one only by an O atom or an added H. r²SCAN relaxed the likeliest forms, and some that were built by rule, with the charge +2 or 0. In each charge that it held, it also relaxed any new form among the lowest two that another learned potential found from those forms and 32 or more distortions. That search had two rounds, whose starts and forms are counted together, repeats included. The second had more and other distortions, and handed up to twice as many forms to r²SCAN. HSE06 relaxed the lowest of them and further starts, with the charge 0. Each charge's lowest state was then solved again, in every functional, with a free spin and a search for lower electronic states. A charge counts only if it stays at the defect. Its periodic images are removed by this study's own solution of Komsa and Pasquarello's model, with a Gaussian charge and a fitted dipole between layers of calculated permittivity, lined up at the far atoms. As a check, HSE06 relaxed each state again in a cell of twice the area, without that search. A layer's band edges are calculated apart, in the same functional on a k-mesh, and lined up by the potential at its inner atoms. They are the bulk material's, and lack a thin layer's confinement, though a monolayer's are those of the lone sheet. A crystal's have r²SCAN's shift from spin–orbit coupling, which nothing else has, and a glass's lie in the tails of its bands. No energy has vibrations or temperature.", "known_errors": "Against 10 measured levels of dangling bonds at Si and SiC under SiO₂, HSE06 was 0.58 eV off on average (28% of the gap). That failed our check, as it did no better between like cases than predicting no change. On Si its +1/0 levels were on average 0.31 eV too low (28%), and its 0/−1 levels 0.13 eV too high (12%). On SiC those of a C adatom over a second-layer C, which may not be the measured centre, were 2.01 eV too high (62%). Against 46 measured levels of main-group defects in bulk crystals, placed in the middle of such stacks' channels, HSE06 gave a value for 43, and was 0.13 eV off on average (7% of the gap). That missed our marks, but beat predicting no change between like cases. Against 24 measured levels of transition metals placed likewise, HSE06 was 0.18 eV off on average (13% of the gap). That passed our check. Against 9 measured levels in insulators, which are less surely assigned, HSE06 gave a value for 7, and was 0.54 eV off on average (8% of the insulator's calculated gap), mostly too low. That missed our marks, but beat predicting no change between like cases. Against 36 measured valence offsets at insulators, HSE06 was 0.73 eV off on average (36% of their size), mostly too low. That missed our marks, but beat predicting no change between like cases. HSE06's isotropic hyperfine couplings were a median of 22% from 9 measured ones. That missed our marks, but beat predicting no change between like cases. This stack's HSE06 barrier for holes from Si into amorphous SiO₂, as a mean over its interfaces, is 0.60 eV (13%) under the median of 4 laboratories' measurements. This stack's HSE06 barrier for electrons from the valence edge of Si into amorphous SiO₂, as a mean over its interfaces, is 0.63 eV (15%) under the median of 2 laboratories' measurements. A 4×4 k-mesh moved r²SCAN's formation energies of seven defects by up to 0.03 eV (about 1%) in a stack on Si that is 12 Å wide, and a Si vacancy's by 0.18 eV (about 5%) in one of 11 Å. The search for forms had one round unless the method says two, and it can miss a lower one, above all in a glass. After one round, a harder search put some charge over 0.1 eV lower in r²SCAN in 18 of 70 random defects, by 0.55 eV on average (19% of those formation energies) and up to 1.3. After two, a third round did so in 8 of 50 others, by 0.47 eV on average (23% of those formation energies) and up to 1.0. A state with fewer than two unpaired electrons had our DFT code's light search for lower electronic states, and its standard one lowered none of 180 such states. In 139 defects, VASP's r²SCAN levels on the same structures differed by 0.02 eV on average (0.8% of the first layer's HSE06 gap).", "notes": ["Other charges were tried only in r²SCAN, which gave none that HSE06 took up. This cell can't show a shallow level.", "The defect may have further levels in its own layer's wider gap, since a charge whose orbital lies in the bands of Si can't be kept on it here."], "conventions": "Edges, levels and orbitals count from each functional's own valence edge of Si, where that layer comes nearest to the defect. A formation energy has the Fermi level there, and exchanges atoms with O₂ molecules. Atoms keep their numbers in the clean stack. The near atoms' places count from the defect's centre, with z across the layers. Each is at its periodic image nearest that, so a bond may cross the cell's edge. An IAO charge is an atom's charge in our DFT code's intrinsic atomic orbitals.", "the_site_in_the_clean_stack_in_HSE06": {"atoms": [{"atom": "O99", "bonds_angstrom": ["Si 1.627", "Si 1.631"], "bond_angles_degrees": [153.5], "iao_charge": -0.91}], "distances_between_its_neighbours_angstrom": [3.17]}, "band_edges_eV": {"HSE06": {"Si": {"valence": 0.0, "conduction": 1.13}, "amorphous SiO₂": {"valence": -3.96, "conduction": 3.51}, "amorphous Hf₀.₅Zr₀.₅O₂": {"valence": -3.1, "conduction": 2.2}}, "HISS": {"Si": {"valence": 0.0, "conduction": 1.41}, "amorphous SiO₂": {"valence": -4.45, "conduction": 4.09}, "amorphous Hf₀.₅Zr₀.₅O₂": {"valence": -3.53, "conduction": 2.57}}, "TASK": {"Si": {"valence": 0.0, "conduction": 1.0}, "amorphous SiO₂": {"valence": -3.74, "conduction": 4.76}, "amorphous Hf₀.₅Zr₀.₅O₂": {"valence": -2.84, "conduction": 2.16}}, "r²SCAN": {"Si": {"valence": 0.0, "conduction": 0.76}, "amorphous SiO₂": {"valence": -3.37, "conduction": 3.0}, "amorphous Hf₀.₅Zr₀.₅O₂": {"valence": -2.63, "conduction": 1.59}}, "G₀W₀ from HSE06, in the bulk crystal, on HSE06's scale, with no like correction to the defect's levels": {"known_error": "G₀W₀'s edges aren't shown to be better than the hybrids'. It has no vertex terms or vibrations, its gap of Si is 1.41 eV, or 26% over the 1.12 measured at room temperature, and a start from r²SCAN made seven crystals' gaps 6 to 15% narrower.", "Si": {"valence": -0.55, "conduction": 0.86}}}, "lowest held charges as the Fermi level rises through the gap of Si": {"HSE06": ["0"], "HISS": ["0"], "TASK": ["0"], "r²SCAN": ["0"]}, "charge_states": [{"charge": "0", "formation_energy_eV": {"HSE06": 4.45, "HISS": 4.82, "r²SCAN": 4.63}, "in_HSE06": {"net_spin_moment_mu_B": 0, "atoms": [{"atom": "Si96", "bonds_angstrom": {"O107": 1.678, "Si88": 2.386, "Si87": 2.439, "Si95": 2.49}, "bond_angles_degrees": [97.6, 102.6, 105.7, 111.0, 114.8, 123.1], "iao_charge": 0.56, "iao_charge_in_the_clean_stack": 1.08}, {"atom": "Si95", "bonds_angstrom": {"O106": 1.649, "Si84": 2.373, "Si85": 2.405, "Si96": 2.49}, "bond_angles_degrees": [103.0, 103.7, 108.6, 110.1, 112.7, 118.7], "iao_charge": 0.56, "iao_charge_in_the_clean_stack": 1.08}], "distances_across_the_defect_angstrom": {"Si96–Si95": 2.49}, "new_bonds_angstrom": {"Si95–Si96": 2.49}, "largest_move_of_a_host_atom_angstrom": {"within 5 Å": 0.42, "beyond": 0.13}, "included_correction_for_periodic_images_eV": 0.0, "near_atoms_angstrom": {"Si96": [0.92, 0.85, -0.34], "Si95": [-0.96, -0.77, -0.47], "O106": [-1.62, -1.09, 1.01], "O107": [1.56, 1.07, 1.19], "Si87": [-0.11, 2.65, -1.62], "Si85": [-0.03, -2.59, -1.74], "Si88": [2.58, 0.03, -1.85], "Si84": [-2.76, 0.17, -1.7], "Si160": [-1.63, -2.02, 2.32], "Si175": [2.61, 0.69, 2.39], "Si80": [1.27, -1.32, -3.26], "Si79": [-1.42, 1.42, -3.19], "O220": [-0.51, -3.15, 2.09], "O129": [2.99, -0.87, 2.24], "O97": [2.79, -2.69, -0.11], "O169": [-1.07, -1.17, 3.58], "Si93": [-2.0, 3.63, -0.55]}}, "change of HSE06's formation energy in a cell of twice the area, eV": 0.0}], "to_add_to_HSE06's_formation_energies_eV": {"with O from amorphous SiO₂ that is in equilibrium with the element Si": -4.29}, "charges_tried_and_not_held": {"r²SCAN": {"+2": "a hole lay in the stack's own filled states, wholly or in part"}}, "agreement_of_the_functionals": {"formation_energies_of_one_sign": "1 of 1"}, "run_times": ["r²SCAN relaxation in our DFT code, 6 runs (288 to 289 atoms): 132 to 338 s each on 16 vCPUs (AMD EPYC, Intel Xeon).", "search of the defect's forms with the learned potential PET-MAD, 2 runs (288 atoms): 298 to 1,092 s each on 16 vCPUs (AMD EPYC, Intel Xeon).", "r²SCAN single point with a search for lower states in our DFT code, 2 runs (288 to 289 atoms): 189 to 236 s each on 32 vCPUs (AMD EPYC, Intel Xeon).", "r²SCAN rough single points on the proposed forms in our DFT code, 4 runs (288 atoms): 86 to 212 s each on 16 vCPUs (AMD EPYC, Intel Xeon).", "relaxations with a learned potential, and not DFT, 2 runs (288 atoms): 7 to 11 s each on one shared H100.", "HSE06 relaxation in our DFT code (289 atoms): 484 s on 32 vCPUs (AMD EPYC).", "HSE06 single point with a search for lower states in our DFT code (289 atoms): 1,316 s on 32 vCPUs (AMD EPYC).", "HSE06 relaxation in our DFT code, 3 runs (288 to 578 atoms): 29 to 70 s each on one H200.", "HSE06 single point with a search for lower states in our DFT code (288 atoms): 65 s on one H200.", "HISS single point with a search for lower states in our DFT code (288 atoms): 83 s on one H200.", "HISS single point with a search for lower states in our DFT code (289 atoms): 1,552 s on 32 vCPUs (AMD EPYC).", "TASK single point with a search for lower states in our DFT code, 2 runs (288 to 289 atoms): 173 to 188 s each on 32 vCPUs (AMD EPYC)."]}